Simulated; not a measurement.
{"formula": "NaTlMg2Cl8", "space_group": "P2/m", "property": "effective masses", "method": {"name": "r²SCAN without spin–orbit coupling or phonons, as the bare bands' conductivity masses, averaged over each edge's carriers at 300 K", "program": "The DFT code and BoltzTraP2 26.3.1", "known_error": "We have no test on bands as narrow as its holes', whose masses depend strongly on the functional, and whose real carriers often hop as small polarons, while in our tests the electrons' masses of 12 semiconductors were 8% off HSE06's."}, "notes": ["A carrier's mass is the harmonic mean over directions.", "The distance to the next band is the least at one k-point, among the states within 0.1 eV of the edge.", "Coordinates of k are in the reciprocal axes of the conventional cell.", "The remaining notes are on the crystal's structure and ground state.", "The gap of a halide in r²SCAN is typically 25 to 35% too narrow, by our tests."], "caution": "Some of these results are doubtful; see the notes after them.", "structure": {"cell": {"a": 5.963, "b": 7.612, "c": 6.297, "beta": 90.78}, "sites": [["Na", "1a", 0, 0, 0], ["Tl", "1b", 0, 0.5, 0], ["Mg", "2l", 0.5, 0.2431, 0.5], ["Cl", "2m", 0.2839, 0, 0.6554], ["Cl", "2n", 0.2735, 0.5, 0.6511], ["Cl", "4o", 0.2462, 0.2591, 0.1685]], "relaxed_in": "r²SCAN", "starting_structure": "a calculated one from the Alexandria database"}, "values": {"electron_mass_mₑ": 0.85, "electron_masses_by_direction_mₑ": {"at 5° from [10−1]": 0.69, "along b": 0.93, "at 8° from [101]": 0.99}, "electron_density_of_states_mass_mₑ": 0.78, "effective_density_of_conduction_states_at_300_K_per_cm3": 1.7e+19, "conduction_bottom_at": "Γ", "distance_to_the_next_conduction_band_eV": 4.4, "hole_mass_mₑ": 4.8, "hole_masses_by_direction_mₑ": {"at 14° from [101]": 2.5, "at 11° from [10−1]": 7.5, "along b": 11}, "hole_density_of_states_mass_mₑ": 7.6, "effective_density_of_valence_states_at_300_K_per_cm3": 5.3e+20, "valence_top_at": "zone-boundary point k = (0.5, 0.5, 0)", "distance_to_the_next_valence_band_eV": 0.02}, "ground_state": {"method": "r²SCAN", "program": "dft", "energy_above_hull_meV_per_atom": 45, "magnetic_order": "none"}, "notes_on_the_results": {"notes": ["HSE06 puts the valence top at zone-boundary point k = (0, 0.5, 0), so the holes' masses may differ from these."]}, "run_times": {"this_property": ["r²SCAN single point with band energies, 5 runs (12 atoms, 36 k-points): from 12 s (bands at 320 k-points) to 20 s (bands at 65 k-points) on 16 vCPUs (Intel Xeon), summing to 73 s.", "r²SCAN single point with band energies (12 atoms, 36 k-points, bands at 5 k-points): 12 s on 4 vCPUs (Intel Xeon).", "BoltzTraP2, band interpolation and Boltzmann transport (12 atoms, 7 bands, 593 irreducible k-points): 27 s on 4 vCPUs (AMD EPYC).", "Together these used 22 vCPU-minutes."]}}